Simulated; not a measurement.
{"formula": "TiAl", "space_group": "P4/mmm", "property": "relaxed structure and ground state", "method": {"name": "MS2", "program": "VASP 6.6.1", "in_general": "The crystal is relaxed with density functional theory in VASP, a plane-wave PAW code, using MS2, a meta-GGA functional, with spin. DFT starts from a learned potential's guess (PET-MAD or PET-OMat) where that lies near the starting structure, and from the starting structure too where the guess goes far. A few collinear magnetic orders are tried wherever a moment survives, and the relaxation keeps the starting symmetry unless such an order lowers it. All this is at 0 K, for perfectly ordered crystals, without zero-point energy, spin–orbit coupling, a Hubbard U or long-range dispersion forces. VASP gives the energies, forces and stresses, and our own optimiser moves the atoms and the cell, with the stress corrected for the finite cutoff. In our tests, runs on one structure settled in states up to 0.17 eV per atom apart, and volumes were up to 8% too small.", "caveats": ["In our tests on magnetic metals, MS2's runs in VASP on one structure settled in states up to 0.17 eV per atom apart."]}, "structure": {"cell": {"a": 2.807, "c": 4.079}, "sites": [["Ti", "1a", 0, 0, 0], ["Al", "1d", 0.5, 0.5, 0.5]], "relaxed_in": "MS2", "starting_structure": "a calculated one from the Materials Project", "before_relaxation": {"space_group": "P4/mmm", "cell": {"a": 2.811, "c": 4.066}, "sites": [["Ti", "1a", 0, 0, 0], ["Al", "1d", 0.5, 0.5, 0.5]]}}, "values": {"volume_Å3_per_atom": 16.07, "density_g_per_cm3": 3.87, "formation_energy_eV_per_atom": -0.427, "band_gap_eV": 0.0, "magnetic_order": "antiferromagnetic", "net_spin_moment_μB_per_formula_unit": 0.0, "largest_atomic_spin_moment_μB": 0.37}, "notes_on_the_results": {"notes": ["Relaxed TiAl: space group P4/mmm, 2 atoms in the primitive cell, 16.07 Å³ per atom, 3.87 g/cm³", "Neighbours: Ti has 4 Ti at 2.81 Å and 8 Al at 2.85 Å [cuboctahedron]. Al has 4 Al at 2.81 Å and 8 Ti at 2.85 Å [cuboctahedron].", "Formation energy: −0.427 eV per atom, from hcp Ti (space group P6_3/mmc) and fcc Al (space group Fm-3m).", "Magnetism: undecided, since the lowest states are too close to rank with confidence. The results here are for one of them, which is antiferromagnetic, with no net moment. Spins are opposed in all of the Ti–Ti pairs at 2.81 Å and in none at 3.97 Å. The spins form alternating (111) layers, 1.8 Å apart. The moments within atomic spheres, whose radii are about 0.4 of each atom's shortest bond and so grow with it, are Ti ±0.37 μB. DFT often gives a metal weak moments that the real one lacks, so these may not be real.", "This is the lowest state found from eight collinear starts. On the structure relaxed from parallel spins, rougher runs with fewer k-points give the states these energies in meV per Ti, by the share of Ti–Ti pairs that are opposed: this order (all at 2.80 Å), −2.7; no moments, 0. With each relaxed and with the full k-points, this state lies 3.2 meV per Ti below the state without moments.", "Band gap (MS2): none, so it is a metal. The density of states at the Fermi level, averaged over about 0.1 eV, is 0.72 per eV per atom."]}, "run_times": {"this_calculation": ["VASP, MS2 single point, 11 runs (light settings): from 23 s (2 atoms, 1,210 k-points) to 2.7 min (4 atoms, 600 k-points, spin-polarised) on 4 vCPUs (AMD EPYC), summing to 14 min.", "The learned potential PET-OMat, finite-difference Hessian to precondition DFT's relaxation, 4 runs: from 9 s (4 atoms) to 12 s (2 atoms) on 4 vCPUs (AMD EPYC), summing to 42 s.", "VASP, MS2 relaxation, 3 runs (2 atoms): from 93 s (1,372 k-points, 3 steps) to 2.4 min (3,388 k-points, 4 steps) on 4 vCPUs (AMD EPYC), summing to 5.8 min.", "VASP, MS2 relaxation, 2 runs (4 steps): 87 s (2 atoms, 4,050 k-points) and 15 min (4 atoms, 2,025 k-points, spin-polarised) on 16 vCPUs.", "VASP, MS2 single point with band energies (4 atoms, 2,025 k-points, bands at 153 k-points, spin-polarised): 7.5 min on 16 vCPUs (AMD EPYC).", "Together these used 7.8 vCPU-hours."]}}